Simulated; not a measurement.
{"formula": "Mg6ZnFeO8", "space_group": "Cmmm", "property": "magnetic ground state among collinear orders", "method": {"name": "r²SCAN+U (U = 2.5 eV on Fe)", "program": "dft", "known_error": "On oxides and halides with a U in our tests, it told rightly whether a magnet has a net moment or is an antiferromagnet in 158 of 184, missed measured ordered moments by 0.3 μB on average, and gave an order to 10 of 11 that really have none. Its competing phases and elements may have used any of our builds. Put on one zero, their energies agreed within 0.13 meV per atom in nine of ten, but about one magnetic run in fifty ended in another state."}, "notes": ["The moments are spins alone, and a site's is that within a sphere whose radius is about 0.4 of its atom's shortest bond.", "In our tests on oxides, the gap in r²SCAN with a U missed measured ones by 0.5 eV on average, and was about as often too wide as too narrow.", "With a U, an order of the d orbitals can distort a crystal far more than it really does."], "caution": "Some of these results are doubtful; see the notes after them.", "structure": {"cell": {"a": 5.967, "b": 5.992, "c": 8.492}, "sites": [["Mg", "2a", 0, 0, 0], ["Mg", "2d", 0, 0, 0.5], ["Mg", "8m", 0.25, 0.25, 0.2483], ["Zn", "2b", 0.5, 0, 0], ["Fe", "2c", 0.5, 0, 0.5], ["O", "4e", 0.25, 0.25, 0], ["O", "4f", 0.25, 0.25, 0.5], ["O", "4k", 0, 0, 0.2505], ["O", "4l", 0, 0.5, 0.2463]], "relaxed_in": "r²SCAN+U (U = 2.5 eV on Fe)", "starting_structure": "a calculated one from the Materials Project"}, "values": {"magnetic_order": "antiferromagnetic", "kind_of_order_is_decided_in_this_method": true, "net_moment_μB_per_formula_unit": 0.0, "site_moments_μB": {"Fe": [3.42, -3.42]}, "list_of_orders": [{"order": "the ground state's order (spins opposed in all of the Fe–Fe pairs at 4.23 Å, none at 5.99 Å and none at 8.50 Å)", "energy_meV_per_magnetic_atom": -60}, {"order": "spins opposed in all of the Fe–Fe pairs at 4.23 Å, none at 5.99 Å and all at 8.50 Å", "energy_meV_per_magnetic_atom": -59}, {"order": "spins opposed in half of the Fe–Fe pairs at 4.23 Å, all at 5.99 Å and none at 8.50 Å", "energy_meV_per_magnetic_atom": -32}, {"order": "spins opposed in half of the Fe–Fe pairs at 4.23 Å, all at 5.99 Å and all at 8.50 Å", "energy_meV_per_magnetic_atom": -32}, {"order": "parallel spins", "energy_meV_per_magnetic_atom": 0}]}, "ground_state": {"method": "r²SCAN+U", "program": "dft", "energy_above_hull_meV_per_atom": 20}, "notes_on_the_results": {"notes": ["By their coarse meshes of k-points, the list's energies can be several meV off.", "The crystal's structure is within 0.1 Å of space group P4/mmm.", "The crystal's relaxation began in space group P4/mmm with 16 atoms in the primitive cell, and didn't keep that symmetry.", "The lowest calculated mixture of competing phases rests on the fitted energy of Fe, with which that metal's compounds are usually off by 0.1 eV for each of its atoms, and seldom by over 0.3. Alloys and other metal-rich compounds of Fe are left out in r²SCAN+U, and one of them might lower the mixture.", "Spins are opposed in all of the Fe–Fe pairs at 4.23 Å and in none at 5.97 Å. The spins form alternating (010) layers, 3.0 Å apart. In the usual tetragonal axes of the undistorted crystal, they are (110) layers. The pairs that O bridges at over 140° are Fe–O–Fe at 4.23 Å (180°), all opposed.", "This is the lowest state found from eight collinear starts. The list's distances and energies, per Fe, are from rougher runs with fewer k-points, on the structure relaxed from parallel spins. With the two compared states relaxed and with the full k-points, this state lies 60 meV per Fe below parallel spins. The list leaves out further states, from −31 up.", "The electrons with a U may settle in several states, and this is the lowest that a search found in this cell. The orbitals with a U have less symmetry than the starting structure, and the atoms were free to follow. A run that starts from free atoms' orbitals, with high parallel spins, ends instead in a metal. That lies 42 meV per atom above the lowest state that a search of the orbitals finds, with both on a starting guess that a learned potential had relaxed and DFT hadn't."]}}